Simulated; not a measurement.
{"formula": "Ba2YTaO6", "space_group": "I4/m", "property": "Bader charges", "method": {"name": "r²SCAN, with Bader's analysis of the density", "program": "our DFT code", "known_error": "In our tests on over 100 crystals, our DFT code's and VASP's mean charges of an element differed by 0.01 e in the median, and by about 0.3 e at most, in perchlorates, where our DFT code's match a calculation with all the electrons."}, "notes": ["A Bader charge is not an oxidation state: in a salt it's usually smaller, and in an alloy it also counts how the atoms share the space.", "Our own script averages the atoms' charges, and gives any maximum of the density on a bond between two like atoms of a non-metal or metalloid to those atoms.", "The values leave out spin–orbit coupling.", "The remaining notes are on the crystal's structure and ground state.", "In a wide-gap oxide of Ti, V, Nb, Ta, Mo or W, the gap in r²SCAN is typically 0 to 15% below the measured edge of absorption, by our tests."], "structure": {"cell": {"a": 5.965, "c": 8.481}, "sites": [["Ba", "4d", 0, 0.5, 0.25], ["Y", "2a", 0, 0, 0], ["Ta", "2b", 0, 0, 0.5], ["O", "4e", 0, 0, 0.2645], ["O", "8h", 0.2392, 0.2902, 0]], "relaxed_in": "r²SCAN", "starting_structure": "a calculated one from the Materials Project"}, "values": {"mean_charges_e": {"Ba": 1.58, "Y": 2.21, "Ta": 3.0, "O": -1.4}, "mean_basin_volumes_Å3": {"Ba": 22.9, "Y": 11.9, "Ta": 8.9, "O": 14.1}}, "ground_state": {"method": "r²SCAN", "program": "our DFT code", "energy_above_hull_meV_per_atom": 0, "magnetic_order": "none"}, "run_times": {"this_property": ["Our DFT code, r²SCAN single point with Bader charges (10 atoms, 245 k-points): 12 s on 4 vCPUs (AMD EPYC)."]}}